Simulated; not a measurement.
{"formula": "BaAu9In2", "space_group": "R-3m", "property": "Bader charges", "method": {"name": "r²SCAN, with Bader's analysis of the density", "program": "our DFT code", "known_error": "In our tests on over 100 crystals, our DFT code's and VASP's mean charges of an element differed by 0.01 e in the median, and by about 0.3 e at most, in perchlorates, where our DFT code's match a calculation with all the electrons."}, "notes": ["A Bader charge is not an oxidation state: in a salt it's usually smaller, and in an alloy it also counts how the atoms share the space.", "Our own script averages the atoms' charges, and gives any maximum of the density on a bond between two like atoms of a non-metal or metalloid to those atoms.", "Electrons between the atoms, as in an electride, count as an atom's unless the density has a maximum there.", "The values leave out spin–orbit coupling."], "structure": {"cell": {"a": 5.754, "c": 26.675}, "sites": [["Ba", "3a", 0, 0, 0], ["Au", "3b", 0, 0, 0.5], ["Au", "6c", 0, 0, 0.3338], ["Au", "18h", 0.1637, 0.8363, 0.2474], ["In", "6c", 0, 0, 0.1478]], "relaxed_in": "r²SCAN", "starting_structure": "a calculated one from the Alexandria database"}, "values": {"mean_charges_e": {"Ba": 1.41, "Au": -0.28, "In": 0.57}, "mean_basin_volumes_Å3": {"Ba": 24.2, "Au": 20.8, "In": 21.8}}, "ground_state": {"method": "r²SCAN", "program": "our DFT code", "energy_above_hull_meV_per_atom": 64, "magnetic_order": "none"}, "run_times": {"this_property": ["Our DFT code, r²SCAN single point with Bader charges (12 atoms, 392 k-points): 69 s on 4 vCPUs (Intel Xeon)."]}}